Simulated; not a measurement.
{"kind": "a ferroelectric domain wall's energy and its barrier to moving", "material": "InN", "phase": "wurtzite (P6₃mc), whose non-polar parent has flat hexagonal layers. That phase is assumed, and needn't be the stable one, nor switch in practice", "condition": "a bulk crystal strained across its polar axis, by −2% in both directions, with c relaxed, as in a film", "wall": "180° wall on (31-40), an IDB* with a kink every 3½ cells, whose step moves those kinks", "method": "Plane-wave PAW DFT at 0 K, with no applied field and no zero-point energy, in our DFT code, whose builds are named with the runs below. The main method is r²SCAN+rVV10, on whose forces the structures were relaxed. The periodic cell has 140 sites and two walls, and is 29 Å long. Its first two vectors are the single domain's, and its third was free, under that domain's own stress, so that the energies are enthalpies. The two domains were joined at a plane and relaxed, from 3 starts. The learned potential PET-MAD then relaxed 15 shaken or shifted copies of one wall, and found no other low form that passed our tests. The step is a climbing elastic band of 7 images, on which one wall moves by 0.83 Å to its next like place, everywhere at once. PET-MAD relaxed 4 starting paths, and DFT 2 of them, with steps that the potential proposed. All that was done again in r²SCAN and PBEsol, each from its own relaxed crystal. The values in LDA and HSE06 are single points on the main method's structures, stretched to each one's own lattice, which tend to agree better than separate relaxations would. Our DFT code's energies are on a 3×2×1 k-mesh through Γ, where the relaxations had it shifted, at a cutoff of 540 eV (510 in HSE06). Its search for lower electronic states was on for each of those points. They began as closed shells, and all of the main method's were also tested with spin. A real wall moves far more easily, by small nuclei and with the help of heat.", "numerical_checks": "In a few early wurtzites and PbTiO₃, VASP's wall energies and barriers on the same structures lay within 3% of these. In 19 walls a search three times as wide changed no energy by over 0.1%, and lowered no barrier by over 3.4 mJ/m² (7%). In short cells of 17 wurtzites and PbTiO₃ the RPA's wall energies lay 3 to 14% over r²SCAN's, and its barriers within 9%. In AgI, CuI and CuBr its energies were 25 to 290% higher, and its barriers up to 41%. In nine fluorites its energies lay within 3%, but for the Pbca wall's, which were about 10 mJ/m² (35 to 71%) lower, and its barriers were up to 54% higher. In longer cells GaN's values moved by under 1%, and the energy and barrier of PbTiO₃'s 90° wall by 1.5 and 11%.", "series": ["The 180° wall on (31-40), an IDB* with a kink every 3½ cells, whose step moves those kinks, in bulk InN that is strained across its polar axis, changing the biaxial strain"], "lab_check": "No measured barrier or binding energy was found, nor any directly measured wall energy, so those are unchecked. The main method met five of six marks on walls' structure and gap, which were set beforehand. At GaN's (10-10) wall one domain's Ga layers lie 7.5 pm along c from the other's N layers, against a measured 8 ± 1 (7% less), and the wall expands by 4.7 pm, against 0 ± 4, which is the miss (1.7% of the planes' spacing; Labat et al., doi:10.1021/acsnano.5b03857). That plane is lower than (11-20), as is seen. The gap there is unchanged within 0.4%, where luminescence suggests a fall of 0.55% (arXiv:1607.04036). That met its mark only barely, so small changes of a gap shouldn't be trusted. In GaN with 31% Sc, the steps between facing columns are 2% larger for the metals, and 15% smaller for N, than those imaged in a film that its authors modelled at that share (arXiv:2312.08645).", "doubts": ["Some of these results are doubtful; see the notes after them."], "wall_energy_mJ_per_m2": {"r²SCAN+rVV10": 282.1, "r²SCAN": 258.7, "PBEsol": 255.8, "LDA": 281.6, "HSE06": 250.9}, "barrier_to_one_step_mJ_per_m2": {"r²SCAN+rVV10": 126.0, "r²SCAN": 123.8, "PBEsol": 123.1, "LDA": 131.6, "HSE06": 126.8}, "agreement": "The methods agree on the sign of the wall's energy, and span 11% of the largest value. The methods agree on the sign of the barrier, and span 6% of the largest value.", "frame": "The wall lies in the xy plane, with the domain A above it and B below, and a step moves it upwards, so that B grows. From the non-polar parent, A's cations are shifted against its anions towards +x, and B's towards −x, and at a 90° wall both towards +z as well. A row is a line of atoms along x.", "in_r²SCAN+rVV10": {"single_domain": {"lattice_Å": {"a": 3.467, "c": 5.797}, "tensile_stress_GPa": {"a": -5.5, "c": 0.0}}, "expansion_across_the_wall_pm": 7, "offset_of_A's_cation_lattice_from_B's_along_x_and_y_pm": [75, -1], "rows_across_the_wall": {"columns": "element, height above the wall (Å), shift along x (Å) from the middle of its three anions in the basal plane and the two along c", "rows": ["In -6.8 -0.747", "In -6.5 -0.747", "In -6.0 -0.746", "In -5.7 -0.746", "In -5.1 -0.751", "In -4.9 -0.745", "In -4.3 -0.753", "In -4.0 -0.749", "In -3.5 -0.752", "In -3.2 -0.748", "In -2.6 -0.752", "In -2.4 -0.744", "In -1.8 -0.566", "In -1.5 -0.747", "In -1.0 -0.569", "In -0.7 -0.563", "In -0.1 -0.566", "In 0.1 0.566", "In 0.7 0.563", "In 1.0 0.569", "In 1.5 0.747", "In 1.8 0.566", "In 2.4 0.744", "In 2.6 0.752", "In 3.2 0.748", "In 3.5 0.752", "In 4.0 0.749", "In 4.3 0.753", "In 4.9 0.744", "In 5.1 0.751", "In 5.7 0.745", "In 6.0 0.747", "In 6.5 0.747", "In 6.8 0.746", "In 7.4 0.747"]}, "bonds_and_charges": {"about": "An ion's neighbours are the counter-ions within 1.27 times the mean of its three shortest bonds.", "in_a_domain": {"In": {"ions_by_number_of_neighbours": {"4": 2}, "shortest_mean_longest_bond_Å": [2.136, 2.14, 2.153], "least_and_most_Bader_charge": [1.56, 1.56]}, "N": {"least_and_most_Bader_charge": [-1.56, -1.56]}}, "within_2.9_Å_of_the_wall": {"In": {"ions_by_number_of_neighbours": {"4": 14}, "shortest_mean_longest_bond_Å": [2.099, 2.134, 2.19], "least_and_most_Bader_charge": [1.55, 1.57]}, "N": {"least_and_most_Bader_charge": [-1.57, -1.56]}}, "the_same_at_the_top_of_the_step": {"In": {"ions_by_number_of_neighbours": {"3": 1, "4": 12}, "shortest_mean_longest_bond_Å": [2.075, 2.131, 2.255], "least_and_most_Bader_charge": [1.52, 1.58]}, "N": {"least_and_most_Bader_charge": [-1.6, -1.55]}}}, "step": {"wall's_area_in_the_cell_Å2": 72.5, "images'_energies_meV": [0, 222, 497, 569, 467, 569, 497, 219, 0], "share_of_the_step's_dipole_by_formal_charges": [0.0, 0.12, 0.24, 0.33, 0.5, 0.67, 0.76, 0.88, 1.0], "furthest_move": "N, by 0.76 Å", "order": "The cell's 2 moving rows go one after another."}}, "in_r²SCAN": {"lattice_Å": {"a": 3.477, "c": 5.811}, "tensile_stress_GPa": {"a": -5.5, "c": 0.0}}, "in_PBEsol": {"lattice_Å": {"a": 3.466, "c": 5.803}, "tensile_stress_GPa": {"a": -5.3, "c": 0.0}}, "band_edges": {"about": "On the k-mesh, with the potentials lined up in the middles of the domains.", "r²SCAN+rVV10": {"gap_of_a_single_domain_eV": 0.021, "gap_of_the_cell_with_walls_eV": 0.064, "shifts_of_its_valence_and_conduction_edges_eV": [0.01, 0.05]}, "HSE06": {"gap_of_a_single_domain_eV": 0.71, "gap_of_the_cell_with_walls_eV": 0.76, "shifts_of_its_valence_and_conduction_edges_eV": [0.0, 0.05]}}, "structure_in_r²SCAN+rVV10": {"about": "The atoms within 5.5 Å of the plane where the domains were joined, in Å.", "cell": [[5.797, 0.0, 0.0], [0.0, 12.5, 0.0], [0.0, 7.195, 29.291]], "atoms": ["In 2.600 2.306 -5.181", "N 0.450 2.307 -5.176", "In -0.294 9.512 -4.886", "N 3.350 9.511 -4.889", "In 2.599 -1.067 -4.344", "N 0.450 -1.065 -4.337", "In -0.296 6.152 -4.063", "N 3.350 6.147 -4.064", "In 2.601 8.066 -3.505", "N 0.451 8.069 -3.499", "In -0.295 2.786 -3.228", "N 3.357 2.793 -3.239", "In 2.602 4.705 -2.672", "N 0.458 4.703 -2.680", "In -0.290 -0.582 -2.384", "N 3.364 -0.586 -2.401", "In 2.634 1.334 -1.885", "N 0.444 1.335 -1.882", "In -0.291 8.558 -1.547", "N 3.364 8.552 -1.562", "In 2.636 10.468 -1.036", "N 0.447 10.470 -1.034", "In -0.259 5.222 -0.751", "N 3.351 5.211 -0.758", "In 2.640 7.102 -0.190", "N 0.454 7.115 -0.190", "In 0.411 1.826 0.192", "N 2.598 1.813 0.191", "In 3.311 3.706 0.750", "N -0.299 3.718 0.758", "In 0.416 10.960 1.039", "N 2.604 10.959 1.038", "In 3.342 0.369 1.549", "N -0.313 0.376 1.563", "In 0.417 7.595 1.886", "N 2.607 7.595 1.883", "In 3.341 9.510 2.388", "N -0.313 9.514 2.405", "In 0.449 4.224 2.671", "N 2.594 4.226 2.680", "In 3.346 6.143 3.228", "N -0.305 6.135 3.239", "In 0.450 0.861 3.507", "N 2.600 0.858 3.501", "In 3.348 2.776 4.062", "N -0.298 2.781 4.063", "In 0.453 9.995 4.349", "N 2.601 9.993 4.341", "In 3.345 11.916 4.890", "N -0.298 11.918 4.892", "In 0.452 6.623 5.180", "N 2.602 6.623 5.175"]}, "notes_on_the_results": {"doubts": ["In r²SCAN+rVV10 the filled and empty levels of one structure lie only 0.02 eV apart, so its charges may not be where they are named.", "In LDA the filled and empty levels of one structure lie only 0.00 eV apart, so its charges may not be where they are named.", "In r²SCAN the filled and empty levels of one structure lie only 0.04 eV apart, so its charges may not be where they are named.", "In PBEsol the filled and empty levels of one structure lie only 0.00 eV apart, so its charges may not be where they are named."]}, "run_times": ["r²SCAN+rVV10 relaxation of the unit cell in our DFT code, with starts or steps proposed by the learned potential PET-MAD, and its Berry phases, 2 runs (4 atoms): 31 to 33 s each on 8 vCPUs (AMD EPYC).", "r²SCAN+rVV10 relaxations and elastic bands of a clean wall in our DFT code, with starts or steps proposed by the learned potential PET-MAD (140 atoms): 1,449 s on 16 vCPUs (AMD EPYC).", "r²SCAN+rVV10 single points in our DFT code, with a search for lower electronic states (140 atoms): 670 s on 16 vCPUs (AMD EPYC).", "LDA relaxation of the unit cell in our DFT code, with starts or steps proposed by the learned potential PET-MAD, 2 runs (4 atoms): 38 to 41 s each on 8 vCPUs (AMD EPYC).", "LDA single points in our DFT code, with a search for lower electronic states (140 atoms): 66 s on 16 vCPUs (AMD EPYC).", "HSE06 relaxation of the unit cell in our DFT code, with starts or steps proposed by the learned potential PET-MAD, 2 runs (4 atoms): 29 to 44 s each on 8 vCPUs (AMD EPYC).", "HSE06 single points in our DFT code, with a search for lower electronic states (140 atoms): 62 s on one H200.", "r²SCAN relaxation of the unit cell in our DFT code, with starts or steps proposed by the learned potential PET-MAD, and its Berry phases, 2 runs (4 atoms): 30 to 31 s each on 8 vCPUs (AMD EPYC).", "r²SCAN relaxations and elastic bands of a clean wall in our DFT code, with starts or steps proposed by the learned potential PET-MAD (140 atoms): 1,405 s on 16 vCPUs (AMD EPYC).", "r²SCAN single points in our DFT code, with a search for lower electronic states (140 atoms): 135 s on 16 vCPUs (AMD EPYC).", "PBEsol relaxation of the unit cell in our DFT code, with starts or steps proposed by the learned potential PET-MAD, 2 runs (4 atoms): 35 to 39 s each on 8 vCPUs (AMD EPYC).", "PBEsol relaxations and elastic bands of a clean wall in our DFT code, with starts or steps proposed by the learned potential PET-MAD (140 atoms): 1,951 s on 16 vCPUs (AMD EPYC).", "PBEsol single points in our DFT code, with a search for lower electronic states (140 atoms): 119 s on 16 vCPUs (AMD EPYC)."]}